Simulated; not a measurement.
{"formula": "NdSF", "space_group": "P4/nmm", "property": "band gap", "method": {"name": "HSE06, without phonons or spin–orbit coupling", "program": "our DFT code", "known_error": "In our tests on six semiconductors with 4f electrons in the core, HSE06's gap was narrower than the measured one, mostly an edge of absorption, by 0.35 eV on average and by up to 0.6."}, "notes": ["Real 4f levels can lie within the gap, and absorb light below it.", "The remaining notes are on the crystal's structure and ground state.", "Nd is calculated as trivalent, with its 4f electrons held in the core, so their moment and levels are left out. Its PAW file is pslibrary's, regenerated with an added f projector that was set by agreement with VASP."], "structure": {"origin_choice": 2, "cell": {"a": 3.946, "c": 6.935}, "sites": [["Nd", "2c", 0.25, 0.25, 0.2281], ["S", "2c", 0.25, 0.25, 0.6487], ["F", "2a", 0.75, 0.25, 0]], "relaxed_in": "r²SCAN", "starting_structure": "a measured one from the Crystallography Open Database"}, "values": {"band_gap_eV": 2.15, "gap_type": "direct", "valence_top_at": "Γ", "conduction_bottom_at": "Γ", "least_direct_gap_eV": 2.15}, "measured": ["Measured: optical gap 2.6 eV (tetragonal, PbFCl type, diffuse reflectance).", "Measured: smallest direct gap 2.68 eV (optical)."], "ground_state": {"method": "r²SCAN", "program": "our DFT code", "energy_above_hull_meV_per_atom": 0, "band_gap_eV": 1.66, "magnetic_order_without_4f_moments": "none"}, "run_times": {"this_property": ["Our DFT code, HSE06 single point with band energies (6 atoms, 108 k-points, bands at 2 k-points): 23 s on 16 vCPUs (AMD EPYC)."]}}